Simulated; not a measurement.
{"formula": "Hg2CdZnS4", "space_group": "I-42m", "property": "point defect", "of": {"defect": "Cd on Zn's site"}, "method": {"name": "HSE06 supercell at one k-point, with the atoms held where r²SCAN left them after a search in PBEsol, and corrected for its size", "program": "VASP 6.6.1, with our DFT code for the band gap and the permittivities, and pydefect 0.10.1 for the correction"}, "notes": ["Charges from +2 to −2 were calculated, in a supercell of 48 atoms whose images lie 10.8 Å apart. There, at one mean-value k-point, away from Γ, VASP relaxed 17 defect structures with PBEsol, and then, with r²SCAN, the best at each charge that the defect held. A relaxation stops, often at its first step in the second functional, once it is predicted to gain under 4 meV more in the first or 8 meV in the second, and that gain is counted. One that runs out of steps may have up to 50 meV left. The size correction (after Kumagai and Oba) uses a static permittivity of 12.9 to 16.5 by axis.", "An electron that might trap itself beside it wasn't sought. Only the nearest neighbours are listed, so longer bonds may be left out."], "caution": "The crystal's structure or ground state is in some doubt; see the notes after the results.", "structure": {"cell": {"a": 5.783, "c": 11.514}, "sites": [["Hg", "4d", 0, 0.5, 0.25], ["Cd", "2a", 0, 0, 0], ["Zn", "2b", 0, 0, 0.5], ["S", "8i", 0.2349, 0.2349, 0.3835]], "relaxed_in": "r²SCAN", "starting_structure": "a calculated one from the Alexandria database"}, "values": {"host_band_gap_eV": 1.37, "stable_charges": [0], "transition_levels": []}, "ground_state": {"method": "r²SCAN", "program": "our DFT code", "energy_above_hull_meV_per_atom": 24, "magnetic_order": "none"}, "repeats": [{"of": "the study of a defect in HSE06", "report": ["Our DFT code repeated one HSE06 run for each charge that counts, on the structure that was picked from VASP's runs, with its own PAW files. Counting from the valence-band top, it has no level in the gap. VASP's values are in brackets. The gap, the step from the supercell's k-point to the true valence-band top and the permittivity weren't repeated. Our DFT code's orbitals weren't examined, so VASP's runs decide which states count.", "VASP finds no donor level, and the states that our DFT code repeated give none. VASP finds no acceptor level, and the states that our DFT code repeated give none."], "run_times": {"this_calculation": ["Our DFT code, HSE06 single point, 3 runs (48 atoms, 1 k-point): from 40 s to 83 s on 16 vCPUs, summing to 2.9 min.", "pydefect, finite-size charge corrections: 2 s on 4 vCPUs (AMD EPYC).", "Our DFT code, r²SCAN single point with band energies (8 atoms, 5×5×5 k-mesh, bands at 26 k-points): 11 s on 4 vCPUs (AMD EPYC).", "Together these used 47 vCPU-minutes."]}}], "notes_on_the_results": {"notes": ["VASP then ran HSE06 on two of the defect's structures and on the perfect cell, with the atoms held. Those are the states that were stable in r²SCAN or might become so, and the hybrid hasn't tested any other charge. The valence-band top is the perfect cell's highest level, moved by r²SCAN's step from its k-point to the true top, and the gap of 1.4 eV is HSE06's by our DFT code. These values leave out spin–orbit coupling, which hardly changes the ground state's gap.", "The defect is neutral at every Fermi level, with no level found in the gap. No positive state was found to be stable in the gap (though the crossing (+2/0) lies only 0.03 eV inside the valence band). No negative state was found to be stable in the gap.", "Counting from the valence-band top, the study from r²SCAN's energies, in the same gap, has no level in the gap.", "At a charge of 0, it has 4 S at 2.51 Å, where Zn had 4 S at 2.34 Å.", "The remaining notes are on the crystal's structure and ground state.", "Without spin–orbit coupling, a narrow gap in r²SCAN of a compound of Sb, Te, Hg or Tl can be too wide as well as too narrow."], "on_the_method": {"known_error": "This sort of defect wasn't checked systematically, but donors' levels deeper than 0.1 eV were 0.3 eV from measured ones on average, and anion vacancies' 0.5 eV."}}, "run_times": {"this_property": ["Our DFT code, HSE06 single point (8 atoms, 75 k-points): 32 s on 16 vCPUs (AMD EPYC).", "Our DFT code, r²SCAN single point with band energies (8 atoms, 5×5×5 k-mesh, bands at 4 k-points): 8 s on 4 vCPUs (AMD EPYC).", "Our DFT code, r²SCAN DFPT Γ-point phonons, permittivity and Born charges with their ground state (8 atoms, 200 k-points, further k-points of its own for the field's response): 52 s on 16 vCPUs (AMD EPYC).", "pydefect, finite-size charge corrections, 15 runs: 2 to 3 s each on 4 vCPUs, summing to 38 s.", "Its runs, timed or not, include those on the perfect crystal, and the semilocal search for the defect's structures."]}}